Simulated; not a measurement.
{"formula": "CuAu5", "space_group": "P-62m", "property": "Bader charges", "method": {"name": "r²SCAN, with Bader's analysis of the density", "program": "our DFT code", "known_error": "In our tests on over 100 crystals, our DFT code's and VASP's mean charges of an element differed by 0.01 e in the median, and by about 0.3 e at most, in perchlorates, where our DFT code's match a calculation with all the electrons."}, "notes": ["Sites are numbered by element in the order of the structure's list, and are given only where an element's atoms differ by 0.05 e or more.", "A Bader charge is not an oxidation state: in a salt it's usually smaller, and in an alloy it also counts how the atoms share the space.", "Our own script averages the atoms' charges, and gives any maximum of the density on a bond between two like atoms of a non-metal or metalloid to those atoms.", "Electrons between the atoms, as in an electride, count as an atom's unless the density has a maximum there.", "The values leave out spin–orbit coupling."], "caution": "The crystal's structure or ground state is in some doubt; see the notes after the results.", "structure": {"cell": {"a": 4.95, "c": 4.721}, "sites": [["Cu", "1a", 0, 0, 0], ["Au", "2c", "1/3", "2/3", 0], ["Au", "3g", 0.3259, 0, 0.5]], "relaxed_in": "r²SCAN", "starting_structure": "a calculated one from the Alexandria database"}, "values": {"mean_charges_e": {"Cu": 0.43, "Au": -0.09}, "charges_of_unlike_sites_e": {"Au1": -0.12, "Au2": -0.07}, "mean_basin_volumes_Å3": {"Cu": 11.7, "Au": 17.7}}, "ground_state": {"method": "r²SCAN", "program": "our DFT code", "energy_above_hull_meV_per_atom": 31, "magnetic_order": "none"}, "notes_on_the_results": {"notes": ["The remaining notes are on the crystal's structure and ground state.", "Another structure of this formula, one from Alexandria in space group P4/mmm, lies 30 meV per atom below the crystal."]}, "run_times": {"this_property": ["Our DFT code, r²SCAN single point with Bader charges (6 atoms, 1,100 k-points): 38 s on 4 vCPUs (Intel Xeon)."]}}